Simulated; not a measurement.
{"material": "amorphous Ge₃₅Se₃₅Te₃₀", "family": "selector and phase-change alloys", "design": {"base": "Ge", "second": "Te", "second_percent": 30, "third": "Se", "third_percent": 35, "fourth": null, "fourth_percent": 0}, "nominal_atomic_percent": {"Ge": 35.0, "Se": 35.0, "Te": 30.0}, "method": "One cell of this glass, which learned potentials quenched from the melt and DFT then relaxed. One cell's values scatter about the glass's. The melts were cooled under a load, which was chosen to bring six trial glasses near their measured densities. So fast a quench leaves more disorder than a real glass has, and the composition may really crystallise or unmix. VASP then calculated the cells in r²SCAN+rVV10 at one k-point, without spin. A cell counts as relaxed if no force is over 0.15 eV/Å. A learned potential proposes how the ions follow a strain or a field, and directions in which it slides are pinned. That can leave one cell's modulus a fifth too high. The moduli are Voigt's averages, an upper bound. Neighbours are counted within 0.4 Å of the sum of their covalent radii but not across four-membered rings, and their means are over the atoms. The mean bond length averages each kind of bond's median. The formation energy is from the elements' crystals and molecules, whose runs had their own cutoff and k-meshes, with no correction. The electrons' responses are plain r²SCAN's. The spectrum is of independent electrons on a finer mesh, with the empty bands raised by HSE06's shift. Tauc's line is fitted where α is 100,000 to 400,000 per cm. The index is at 1550 nm, from that spectrum alone. The index leaves out the defects' absorption, below the Tauc gap or under 0.25 eV in r²SCAN. A nearly gapless cell's index can be a fifth from the others'.", "check_against_measurements": {"summary": "Against measurements on chalcogenide films and glasses, this method's mean error, and its root-mean-square error in a change, were: density 3% low and 4% (32 cases, and 1 with no value); Young's modulus 14% low and 20% (32 cases); index 7% high and 11% (18 cases); dielectric constant κ 4% high and 24% (8 cases, and 2 with no value); Tauc gap 22% low and 29% (27 cases). Over amorphous materials of all sorts, they were 1% high and 2% for 50 bond lengths, and 1% high and 13% for 53 coordination numbers. Between like materials the Tauc gap did no better than predicting no change. There were too few cases to judge dielectric constant κ. No formation energy or thermal conductivity was compared.", "properties": {"density": {"bar": "met", "least_change_taken_as_resolved": "10%"}, "Young's modulus": {"bar": "missed, with an error in a change of 20%, against a bar of 13% and 44% for predicting no change", "least_change_taken_as_resolved": "22%"}, "refractive index": {"bar": "missed, with an error in a change of 11%, against a bar of 3.5% and 22% for predicting no change", "least_change_taken_as_resolved": "13%"}, "mean bond length": {"bar": "missed, with an error in a change of 2.7% among films, against a bar of 2% and 22% for predicting no change", "least_change_taken_as_resolved": "4%"}, "mean coordination number": {"bar": "missed, with an error in a change of 13% (15% among films), against a bar of 10% and 69% for predicting no change", "least_change_taken_as_resolved": "17%"}}, "failed": {"Tauc gap, between like materials": "an error in a change of 29%, against a bar of 9% and 24% for predicting no change"}}, "atoms_in_the_cell": {"Ge": 35, "Se": 35, "Te": 30}, "density_g_per_cm3": 4.892, "youngs_modulus_gpa": 20.064, "mean_coordination": 2.76, "mean_bond_length_angstrom": 2.532, "formation_energy_ev_per_atom": -0.093, "static_dielectric_constant": 16.378, "refractive_index": 3.438, "tauc_gap_ev": 0.873, "bulk_modulus_gpa": 15.163, "shear_modulus_gpa": 7.841, "electronic_dielectric_constant": 10.46, "hse06_gap_between_levels_at_gamma_ev": 0.972, "failures": [], "structure_from_the_learned_potential": {"cubic_cell_side_angstrom": 14.459, "positions_angstrom": {"Ge": [[5.148, 1.626, 14.19], [4.743, 7.446, 3.331], [10.073, 7.782, 9.881], [13.324, 2.333, 12.903], [0.044, 13.798, 8.56], [11.927, 14.196, 6.006], [14.456, 7.296, 9.743], [3.685, 6.019, 10.623], [2.481, 9.143, 12.12], [7.714, 5.538, 8.91], [8.371, 1.307, 8.815], [7.541, 13.018, 12.975], [1.738, 1.181, 12.887], [1.229, 4.896, 8.222], [4.883, 14.175, 1.399], [0.894, 8.418, 2.811], [10.044, 11.075, 11.805], [0.12, 4.848, 4.501], [1.072, 11.931, 11.613], [4.761, 1.43, 4.871], [13.69, 5.281, 1.282], [11.642, 5.508, 2.628], [12.042, 10.54, 4.212], [5.632, 4.043, 2.397], [7.101, 13.009, 8.238], [10.514, 7.678, 2.434], [6.275, 5.477, 5.922], [10.796, 0.259, 14.158], [13.094, 9.468, 9.507], [12.883, 13.744, 2.313], [10.636, 10.876, 0.714], [6.202, 8.462, 10.958], [7.111, 6.256, 11.235], [5.982, 9.74, 7.393], [6.027, 11.782, 4.285]], "Se": [[6.797, 3.136, 0.505], [8.776, 10.268, 13.844], [4.121, 6.364, 5.369], [13.647, 5.037, 9.431], [14.326, 10.575, 3.42], [1.578, 7.222, 7.936], [0.378, 7.325, 0.772], [8.606, 14.272, 0.347], [2.123, 10.372, 10.099], [11.208, 1.51, 12.193], [6.314, 0.718, 7.755], [5.737, 12.331, 0.161], [4.584, 7.824, 9.295], [5.244, 5.125, 12.164], [0.456, 2.145, 11.144], [9.135, 13.54, 9.342], [3.179, 2.872, 13.741], [0.595, 7.209, 4.797], [0.02, 1.055, 0.076], [6.086, 4.106, 7.864], [6.2, 14.154, 3.512], [11.962, 8.934, 1.036], [0.739, 3.873, 2.427], [4.674, 5.994, 1.479], [11.644, 1.357, 1.602], [2.99, 4.05, 9.57], [7.293, 4.286, 4.104], [11.582, 8.198, 8.02], [10.713, 8.638, 4.648], [1.716, 6.86, 11.805], [3.886, 2.573, 2.908], [13.652, 12.978, 10.672], [12.593, 0.702, 8.097], [13.549, 0.329, 4.457], [6.937, 8.309, 3.795]], "Te": [[2.496, 14.441, 4.692], [8.048, 2.674, 10.999], [9.826, 2.606, 7.098], [8.034, 7.177, 6.86], [6.722, 10.375, 2.17], [5.118, 11.728, 9.357], [1.349, 3.328, 6.189], [4.901, 9.295, 13.056], [10.459, 12.292, 2.989], [3.466, 12.908, 7.183], [11.705, 8.855, 11.772], [0.451, 11.8, 6.919], [3.284, 9.332, 2.2], [9.85, 4.072, 1.459], [12.104, 12.415, 13.664], [13.124, 4.901, 13.262], [9.25, 5.801, 12.579], [8.511, 6.501, 0.824], [8.085, 9.917, 9.898], [10.053, 4.532, 9.516], [4.046, 10.532, 5.485], [2.264, 0.669, 8.637], [3.023, 13.469, 12.398], [2.499, 13.379, 2.105], [9.54, 0.418, 5.295], [12.033, 4.626, 4.981], [0.624, 10.269, 13.571], [5.989, 0.751, 11.87], [12.033, 11.59, 6.688], [7.881, 11.459, 6.194]]}}, "structure_relaxed_by_dft": {"cubic_cell_side_angstrom": 14.581, "positions_angstrom": {"Ge": [[5.195, 1.617, 14.186], [4.606, 7.452, 3.176], [10.156, 8.317, 11.024], [13.428, 2.435, 13.037], [0.194, 13.871, 8.652], [12.259, 14.234, 6.06], [14.578, 7.238, 9.815], [3.619, 5.964, 10.648], [2.38, 9.08, 12.28], [7.606, 5.756, 8.645], [8.5, 1.281, 8.657], [7.745, 13.47, 13.294], [1.677, 1.154, 12.901], [1.184, 4.868, 8.174], [5.132, 14.325, 1.27], [0.921, 8.487, 2.883], [9.552, 11.836, 12.306], [14.576, 4.9, 4.441], [1.071, 11.975, 11.705], [5.063, 1.493, 4.612], [13.625, 5.526, 1.287], [11.513, 5.901, 2.585], [12.413, 10.551, 4.402], [5.439, 4.125, 2.185], [7.302, 12.998, 8.309], [10.353, 8.151, 2.774], [6.106, 5.502, 5.687], [10.978, 0.396, 14.474], [13.045, 9.342, 9.691], [13.033, 13.769, 2.298], [10.859, 10.978, 0.796], [6.053, 8.413, 11.277], [7.007, 6.197, 11.077], [6.164, 9.702, 7.732], [5.719, 12.018, 4.715]], "Se": [[6.702, 3.289, 0.324], [8.906, 10.361, 14.212], [3.928, 6.268, 5.17], [13.702, 5.026, 9.359], [0.068, 10.681, 3.554], [1.604, 7.198, 8.006], [0.494, 7.42, 0.82], [8.763, 0.081, 0.544], [2.129, 10.335, 10.263], [11.244, 1.653, 12.483], [6.482, 0.529, 7.604], [5.972, 12.459, 0.039], [4.538, 7.869, 9.457], [5.239, 4.977, 12.105], [0.358, 2.178, 11.202], [9.29, 13.718, 9.415], [3.218, 2.809, 13.633], [0.584, 7.215, 4.83], [0.02, 1.086, 0.043], [6.135, 4.148, 7.653], [6.55, 0.143, 3.123], [12.118, 9.073, 1.265], [0.54, 3.996, 2.328], [4.431, 6.062, 1.277], [11.862, 1.35, 1.838], [2.945, 4.007, 9.545], [7.182, 4.476, 3.819], [11.055, 8.031, 8.864], [11.478, 8.546, 5.021], [1.654, 6.776, 11.913], [3.767, 2.638, 2.83], [13.804, 13.062, 10.722], [12.92, 0.718, 8.096], [13.938, 14.523, 4.472], [6.922, 8.115, 3.413]], "Te": [[2.945, 14.289, 4.672], [8.198, 2.835, 10.728], [9.986, 2.53, 6.927], [7.739, 7.389, 6.521], [6.687, 10.531, 2.578], [5.391, 11.911, 9.718], [1.27, 3.339, 6.103], [4.727, 9.119, 13.394], [10.732, 12.241, 3.157], [3.625, 12.749, 7.418], [12.246, 9.132, 12.287], [0.658, 11.789, 7.125], [3.283, 9.582, 2.431], [9.859, 4.369, 1.247], [12.086, 12.667, 13.769], [13.24, 5.02, 13.346], [9.391, 5.916, 12.26], [8.639, 6.661, 0.304], [8.039, 9.989, 10.597], [9.935, 4.676, 9.246], [4.114, 10.108, 6.011], [2.434, 0.569, 8.661], [3.009, 13.577, 12.402], [2.749, 13.517, 1.983], [9.852, 0.234, 5.335], [12.012, 4.679, 4.831], [0.593, 10.344, 13.717], [6.246, 0.685, 11.933], [12.354, 11.671, 6.839], [7.956, 11.365, 6.367]]}}, "run_times": ["melt and quench on a learned NEP in LAMMPS, and an anneal on PET-MAD-S 1.6, 6 runs (100 atoms): 678 to 720 s each on 4 vCPUs (Intel Xeon).", "r²SCAN+rVV10 relaxation in VASP, 6 runs (100 atoms): 374 to 1,259 s each on 16 vCPUs (AMD EPYC, Intel Xeon).", "r²SCAN response to a field in VASP, 4 runs (100 atoms): 1,137 to 2,491 s each on 16 vCPUs (AMD EPYC, Intel Xeon).", "r²SCAN+rVV10 force constants in VASP, 4 runs (100 atoms): 452 to 504 s each on 16 vCPUs (AMD EPYC, Intel Xeon).", "r²SCAN+rVV10 elastic constants in VASP, 6 runs (100 atoms): 682 to 1,099 s each on 16 vCPUs (AMD EPYC, Intel Xeon).", "HSE06 levels in VASP, 4 runs (100 atoms): 222 to 273 s each on 16 vCPUs (AMD EPYC).", "r²SCAN optical spectrum in VASP, 4 runs (100 atoms): 489 to 552 s each on 16 vCPUs (AMD EPYC)."]}